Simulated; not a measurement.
{"formula": "Er2MgGe2", "space_group": "P4/mbm", "property": "Seebeck coefficient against doping and temperature", "of": {"carriers": "holes"}, "method": {"name": "Boltzmann equation at a constant relaxation time, on r²SCAN's bands with spin–orbit coupling", "program": "VASP 6.6.1 and BoltzTraP2 26.3.1", "known_error": "In our tests on six undoped semimetals at 300 K, it had the wrong sign in four, and missed the measured coefficients by 9 to 177 μV/K. In later tests with our DFT code on ScAs and WSi₂, whose bands overlap by over 1 eV, it had the right signs, and missed their small coefficients by up to 7 μV/K. Our only test on a doped crystal whose bands overlap by over 0.1 eV in r²SCAN was Cu₃SbSe₄, which is really a semiconductor, and there it missed measured coefficients by up to 340 μV/K."}, "notes": ["The bands are VASP's, with its own PAW files, since our DFT code can't give spin–orbit coupling with the PAW files that we made to hold 4f in the core. So their gap without the coupling can differ from the ground state's.", "Each mass is that of one parabolic band with as many holes and the same conductivity or Seebeck coefficient. Those are of the holes alone, and count the undoped crystal's own among them.", "The values without an axis are for grains of all orientations side by side.", "While one sign of carrier conducts, the coefficient depends on how the relaxation time changes with energy, and not on its length. The second set of values has scattering in proportion to the density of states, which in doped crystals missed measurements by more, nearly always falling short, and sometimes had the wrong sign. Among undoped semimetals it had the measured sign in CoSi, NbP, NbAs, TaAs and ScAs, but on r²SCAN's bands not in Fe₂VAl.", "Doping only moves the Fermi level in the static crystal's bands, which is crude at 10²¹ per cm³. Phonon drag and polarons are left out, and whether the crystal can be so doped or so heated isn't calculated.", "The remaining notes are on the crystal's structure and ground state.", "Er is calculated as trivalent, with its 4f electrons held in the core, so their moment and levels are left out. Its PAW file is pslibrary's, regenerated with an added f projector that was set by agreement with VASP."], "caution": "Some of these results are doubtful; see the notes after them.", "values": {"net_doping_per_cm3": [1e+18, 1e+19, 1e+20, 1e+21], "seebeck_coefficient_microvolt_per_K": {"300 K": [2, 2, 2, 2], "600 K": [4, 4, 4, 3], "900 K": [6, 6, 6, 6]}, "seebeck_coefficient_with_scattering_by_density_of_states_microvolt_per_K": {"300 K": [7, 7, 6, 2], "600 K": [9, 9, 9, 3], "900 K": [9, 9, 8, 3]}, "seebeck_coefficient_by_axis_microvolt_per_K": {"a": {"300 K": [6, 6, 6, 6], "600 K": [13, 13, 13, 13], "900 K": [20, 20, 20, 22]}, "c": {"300 K": [-2, -2, -2, -4], "600 K": [-5, -5, -6, -9], "900 K": [-9, -9, -9, -13]}}, "conductivity_over_relaxation_time_1e18_per_ohm_m_s": {"300 K": [160, 160, 160, 160], "600 K": [160, 160, 160, 160], "900 K": [160, 160, 160, 160]}, "conductivity_over_relaxation_time_by_axis_1e18_per_ohm_m_s": {"a": {"300 K": [120, 120, 120, 130], "600 K": [120, 120, 120, 130], "900 K": [120, 120, 120, 130]}, "c": {"300 K": [230, 230, 230, 220], "600 K": [230, 230, 230, 220], "900 K": [230, 230, 230, 220]}}, "undoped_seebeck_coefficient_microvolt_per_K": {"300 K": 2, "600 K": 4, "900 K": 6}, "undoped_seebeck_coefficient_with_scattering_by_density_of_states_microvolt_per_K": {"300 K": 7, "600 K": 9, "900 K": 9}, "undoped_seebeck_coefficient_by_axis_microvolt_per_K": {"a": {"300 K": 6, "600 K": 13, "900 K": 20}, "c": {"300 K": -2, "600 K": -5, "900 K": -9}}, "undoped_conductivity_over_relaxation_time_1e18_per_ohm_m_s": {"300 K": 160, "600 K": 160, "900 K": 160}, "undoped_conductivity_over_relaxation_time_by_axis_1e18_per_ohm_m_s": {"a": {"300 K": 120, "600 K": 120, "900 K": 120}, "c": {"300 K": 230, "600 K": 230, "900 K": 230}}, "undoped_carriers_of_each_sign_per_cm3": {"300 K": 1e+21, "600 K": 1.1e+21, "900 K": 1.2e+21}, "fermi_level_below_the_valence_band_top_eV": {"300 K": [0.46, 0.46, 0.47, 0.56], "600 K": [0.47, 0.47, 0.47, 0.56], "900 K": [0.47, 0.47, 0.48, 0.56]}, "conductivity_mass_in_electron_masses": {"300 K": [0.35, 0.35, 0.36, 0.41], "600 K": [0.36, 0.36, 0.37, 0.43], "900 K": [0.39, 0.39, 0.39, 0.45]}, "seebeck_mass_in_electron_masses": {"300 K": [0.69, 0.69, 0.7, 0.75], "600 K": [0.7, 0.7, 0.7, 0.74], "900 K": [0.72, 0.72, 0.72, 0.75]}, "highest_power_factor_over_relaxation_time_1e10_W_per_m_K2_s": {"300 K": 0.068, "600 K": 0.25, "900 K": 0.58}, "doping_at_that_power_factor_per_cm3": {"300 K": 1e+17, "600 K": 1e+17, "900 K": 1e+17}, "seebeck_coefficient_at_that_power_factor_microvolt_per_K": {"300 K": 2, "600 K": 4, "900 K": 6}, "overlap_of_these_bands_eV": 0.93}, "structure": {"cell": {"a": 7.178, "c": 4.188}, "sites": [["Er", "4g", 0.1775, 0.6775, 0], ["Mg", "2b", 0, 0, 0.5], ["Ge", "4h", 0.3763, 0.8763, 0.5]], "relaxed_in": "r²SCAN", "starting_structure": "a calculated one from the Materials Project"}, "ground_state": {"method": "r²SCAN", "program": "our DFT code", "energy_above_hull_meV_per_atom": 0, "magnetic_order_without_4f_moments": "none"}, "notes_on_the_results": {"notes": ["The undoped crystal's own electrons and holes change the coefficient by 10 μV/K or more up to 10²¹ per cm³ at 300 K, up to 10²¹ at 600 K and up to 10²¹ at 900 K, and the second set's often at heavier doping and lower temperature too. Those values hang on the overlap, and on giving electrons and holes the same relaxation time. r²SCAN can close a real gap. In our DFT code and without spin–orbit coupling, HSE06 gives these bands no gap.", "The bands have an overlap of 0.93 eV, against an overlap of 0.83 eV without spin–orbit coupling. A narrow gap or an overlap can change much with the method, and these results with it. The 4f electrons of Er are held in the core. That leaves out their moments, which would scatter the carriers, and their levels, which may lie in the gap and trap them.", "Within 0.3 eV of their top, the valence bands have maxima at a point near k = (0, 0, 0.1) (2 valleys) and at Z (one valley, 0.03 eV lower). Here k is in the reciprocal axes of the conventional cell. Valleys with a barrier of under 15 meV between them count as one.", "BoltzTraP2 interpolated the bands from 649 k-points that symmetry leaves distinct, and misses further points in and around the overlap by about 5 meV.", "If the real crystal has a gap, even HSE06 may leave it too narrow or closed, since the structure was relaxed without one, which can move the bonds that set it.", "The undoped values hang on the overlap, and the coefficient above all on the assumption that electrons and holes have the same relaxation time.", "The highest power factor is sought among the dopings of 10¹⁷ to 10²¹ per cm³ that give the coefficient the carriers' own sign, and leave the Fermi level within 0.5 eV of the overlap. At 300, 600 and 900 K it is still rising at one of those limits. At 300, 600 and 900 K its coefficient is under 100 μV/K in size, so the carriers' own conduction of heat would leave a poor thermoelectric."]}, "run_times": {"this_property": ["VASP, r²SCAN single point, 2 runs (10 atoms): 72 s (24 k-points, light settings) and 9.0 min (216 k-points) on 4 vCPUs (AMD EPYC).", "VASP, r²SCAN single point with band energies (10 atoms, 192 k-points, bands at 77 k-points): 5.1 min on 16 vCPUs (AMD EPYC).", "VASP, r²SCAN+SOC single point with band energies, 4 runs (10 atoms, 224 k-points): from 23 min (bands at 30 k-points) to 85 min (bands at 248 k-points) on 16 vCPUs (AMD EPYC), summing to 3.8 h.", "BoltzTraP2, band interpolation and Boltzmann transport (10 atoms, 20 bands, 649 irreducible k-points): 26 s on 4 vCPUs (AMD EPYC).", "BoltzTraP2, band interpolation and search for valleys (10 atoms, 20 bands, 649 irreducible k-points): 18 s on 4 vCPUs (AMD EPYC).", "Together these used 64 vCPU-hours."]}}